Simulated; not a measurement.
{"formula": "Bi3Mn4O12(NO3)", "space_group": "P312", "property": "a calculation that gave no result", "of": {"calculation": "the dielectric response"}, "method": {"name": "the dielectric response, for the crystal as relaxed in r²SCAN+U+rVV10 (U = 1.7 eV on Mn)", "program": "dft"}, "notes": ["Perturbation theory here doesn't take r²SCAN+U+rVV10 with spin. So this calculation moves atoms for the vibrations and the Born charges, and takes the electronic permittivity from HSE06, or failing that from PBEsol. It also repeats the whole in PBEsol, for comparison.", "The remaining notes are on the crystal's structure and ground state.", "In our tests on oxides, the gap in r²SCAN with a U missed measured ones by 0.5 eV on average, and was about as often too wide as too narrow.", "With spin–orbit coupling a gap in r²SCAN+U+rVV10 is usually too narrow, so it needn't be nearer the real one than the gap without.", "r²SCAN+U+rVV10 can choose the wrong magnetic order, or give one to a crystal that really has none."], "caution": "The crystal's structure or ground state is in some doubt; see the notes after the results.", "structure": {"cell": {"a": 4.961, "c": 13.038}, "sites": [["Bi", "1a", 0, 0, 0], ["Bi", "2g", 0, 0, 0.3565], ["Mn", "2h", "1/3", "2/3", 0.1862], ["Mn", "2i", "2/3", "1/3", 0.1866], ["N", "1d", "1/3", "2/3", 0.5], ["O", "3k", 0.4792, 0.5208, 0.5], ["O", "6l", 0.0008, 0.3634, 0.7297], ["O", "6l", 0.3763, 0.0003, 0.1093]], "relaxed_in": "r²SCAN+U+rVV10 (U = 1.7 eV on Mn)", "starting_structure": "a calculated one from the Materials Project"}, "ground_state": {"method": "r²SCAN+U+rVV10", "program": "dft", "energy_above_hull_meV_per_atom": 0, "magnetic_order": "antiferromagnetic"}, "notes_on_the_results": {"notes": ["It was stopped before it finished.", "The remaining notes are on the crystal's structure and ground state.", "The crystal's relaxation began in space group P3 with 23 atoms in the primitive cell, and ended within 0.03 Å of the higher symmetry of space group P312.", "The ground state's band edges weren't searched for again with spin–orbit coupling, so its gap with that may be too wide."]}, "run_times": {"this_calculation": ["r²SCAN+U+rVV10 finite-difference Γ-point phonons with their ground state, unfinished (46 atoms, 30 k-points, spin-polarised): 9.1 h on 16 vCPUs (AMD EPYC)."]}}